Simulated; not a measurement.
{"fragment": "CHCHCCO", "formula": "C4H2O", "face": "Ir(111)", "about": "Part of a network of reactions for the thermal atomic layer deposition of Ir on itself. The slab was cut from the crystal at rev-vdW-DF2's lattice (a = 3.859 Å), and is 11.1 Å thick, with its lowest 67% of atoms held. In rev-vdW-DF2's tests of this slab with Cl, CO and an adatom, a finer k-mesh than the energies' moved an energy of adsorption by up to 0.02 eV (1.0%), a wider cell (where the site was the same) by 0.05 eV (2.3%), and more held layers by 0.06 eV (2.9%), where the percentages are of those energies' mean size.", "method": "Plane-wave PAW DFT. rev-vdW-DF2 made the structures and vibrations, from starts that learned potentials proposed, and r²SCAN+rVV10, optB88-vdW and RPBE are single points on those structures. optB88-vdW is close kin to rev-vdW-DF2, so their agreement shows little, and RPBE has no dispersion, so it binds large fragments too weakly. A star marks what is adsorbed. Each fragment is alone in its cell on a clean face, where a film that grows is crowded and rough. Energies are electronic, with no zero-point energy unless they say so. The slab is Ir96, with its lowest 64 atoms held, in a cell of 1.03 nm² by 27.5 Å, with a dipole correction. Its k-mesh is 2×2 shifted for structures and 3×3 shifted for energies, which are extrapolated from a Gaussian smearing of 0.2 eV. Each energy had a search for lower electronic states. rev-vdW-DF2's also tested for a magnet, and the other methods have spin only where it found one. Free molecules and solids were relaxed in rev-vdW-DF2 too, in cells and meshes of their own, and each method has one cutoff for them and the slab. Atoms count as bonded within 1.22 times the sum of their covalent radii plus 0.1 Å, and hollows of different stacking aren't told apart. Wavenumbers are with the slab held still, so by the reduced mass the stretch of a bond to one of its atoms is too low, by up to about half where that atom is much the lighter.", "search": "The learned potential PET-MAD relaxed 112 starts, which were made by docking it at random sites. It then tried 96 changes to the lowest. Another learned potential relaxed 144 more starts. DFT relaxed 4 of the proposed structures.", "known_errors": ["Against 9 binding energies of H, O and small molecules on Ru, Rh and Ir, derived from measurements, the mean absolute error was 0.33 eV (29% of the mean size) in rev-vdW-DF2, 0.49 (43%) in r²SCAN+rVV10, 0.33 (29%) in optB88-vdW and 0.29 (25%) in RPBE. In rev-vdW-DF2, all of them were too strong. RPBE's error is mostly that of NH₃ and two alkanes, which it binds too weakly or not at all. In rev-vdW-DF2, 7 differences between them of over 0.2 eV (0.61 on average) were 25% off, and 100% had the right sign. So rev-vdW-DF2 missed our pass mark (0.2 eV and 25%, with differences under 50% off and 85% right in sign). Trends between faces are barely tested. No measured case had a halogen, a precursor or a large ligand, or was on Mo or a compound.", "A random 75 early fragments were searched again, about three times as hard and from another seed. In rev-vdW-DF2 that found a state over 0.1 eV lower (3% of a mean formation energy) in 6 of them, by at most 0.8 eV. The larger ones among them had had about 50 to 65 starts on PET-MAD, where later ones have 112."], "first_starts_that_became_something_else_on_PET-MAD": {"CHCCCO* + H*": 2, "cyclo[C(CO)CHCH]*": 1}, "formation_energy_eV": {"reaction": "4 CH4(g) + H2O(g) → CHCHCCO* + 8 H2(g)", "rev-vdW-DF2": 4.37, "r²SCAN+rVV10": 4.84, "optB88-vdW": 4.45, "RPBE": 5.93, "range": "1.56 eV, 32% of their mean size (0.47 eV without RPBE)", "signs": "agree"}, "in_rev-vdW-DF2": {"bonded": "C to 2 Ir (×2); C to 1 Ir (×2)", "bonds_to_the_slab_Å": {"C1–Ir(s)": [2.04, 2.18], "C3–Ir(s)": [2.21], "C5–Ir(s)": [2.06, 2.15], "C6–Ir(s)": [2.07]}, "own_bonds_Å": {"C1–H2": 1.1, "C1–C3": 1.47, "C3–H4": 1.1, "C3–C5": 1.44, "C5–C6": 1.48, "C6–O7": 1.2}, "bader_charge_e": -0.49, "bader_charges_e": {"C1": -0.22, "H2": 0.07, "C3": -0.05, "H4": 0.07, "C5": -0.21, "C6": 0.9, "O7": -1.05}, "work_function_eV": {"clean": 5.75, "with_it": 5.66}, "d_band_centre_of_the_bonded_atoms_when_clean_eV": -2.13, "largest_move_of_a_slab_atom_Å": 0.15, "wavenumbers_cm-1": "74 169 245 277 344 394 420 495 560 590 675 711 864 916 1012 1139 1161 1318 1721 2975 3006", "poses_and_their_eV_above_it_on_the_structures_mesh": [["C to 2 Ir (×2); C to 1 Ir (×2)", 0.0], ["C to 2 Ir (×2); C to 1 Ir (×2)", 0.27], ["C to 1 Ir (×2); C to 2 Ir", 0.34]], "structure_Å": "C1 0.00 0.00 1.66; H2 -0.16 -0.75 2.45; C3 0.10 1.41 2.08; H4 -0.55 1.77 2.88; C5 1.16 2.28 1.63; C6 1.24 3.71 2.01; O7 1.32 4.26 3.07; Ir(s) 1.20 -0.36 0.06; Ir(s) -1.54 -0.28 0.14; Ir(s) -0.29 2.16 0.04; Ir(s) 2.52 2.04 0.10; Ir(s) 1.17 4.53 0.11"}, "run_times": ["a search for a fragment's poses with the learned potential PET-MAD (103 atoms): 891 s on 16 vCPUs (AMD EPYC).", "relaxations with a learned potential, and not DFT (103 atoms): 19 s on one shared H100.", "rev-vdW-DF2 relaxation of a slab, 5 runs (96 to 103 atoms): 58 to 414 s each on 16 vCPUs (AMD EPYC, Intel Xeon).", "rev-vdW-DF2 single point on a slab, with a search for lower electronic states, 3 runs (96 to 103 atoms): 30 to 693 s each on 16 vCPUs (AMD EPYC).", "r²SCAN+rVV10 single point on a slab, with a search for lower electronic states, 2 runs (96 to 103 atoms): 206 to 379 s each on 16 vCPUs (AMD EPYC).", "optB88-vdW single point on a slab, with a search for lower electronic states, 2 runs (96 to 103 atoms): 52 to 88 s each on 16 vCPUs (AMD EPYC).", "RPBE single point on a slab, with a search for lower electronic states, 2 runs (96 to 103 atoms): 39 to 83 s each on 16 vCPUs (AMD EPYC).", "rev-vdW-DF2 force constants of an adsorbate by finite differences in the DFT code, 2 runs (103 atoms): 682 to 907 s each on 16 vCPUs (AMD EPYC)."]}